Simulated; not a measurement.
{"formula": "TaRuOsAl", "space_group": "F-43m", "property": "orbital make-up of the electronic states", "method": {"name": "r²SCAN, with Löwdin's projections of the states", "program": "our DFT code", "known_error": "In our tests on 61 crystals, our DFT code and VASP agreed within 0.05 eV on a centre and 1 point on a share nine times in ten, but another choice of orbitals often changes a share by 10 to 60% of itself, and typically moves a centre by 0.1 eV, or by 0.3 for an early metal's d and 0.7 for a metal's p."}, "notes": ["Our DFT code projects the states on free atoms' orbitals, made orthogonal by Löwdin's method, and our own script averages over energy, so counts and shares are approximate.", "A shell's centre is the mean energy of the middle 80% of its filled states, over all its element's atoms, and its marks are the means around their 10% and 90% points. Its count includes its share of the bonds, so a formally empty shell has one too.", "Energies are from the Fermi level, and states are counted down to −12 eV, or −17 for Ta 5d and Al 3p. A shell may have gaps between its marks, so its centre is a mean and needn't be a level. Weight in a distant band can pull a mark far out, and the centre too.", "Densities of states are of both spins, and are converged to about 5%, except beside narrow peaks and in dips. Those at the Fermi level are averaged over about 0.1 eV, so beside a steep edge they take in its tail.", "The rest of the states lies in shells that aren't named, such as most elements' outer s, or in no orbital, as between the atoms. Most metals' empty p shells aren't projected on, so their neighbours' counts and shares take in part of that weight.", "These states are calculated without spin–orbit coupling, which would split Os 5d and Ta 5d."], "caution": "The crystal's structure or ground state is in some doubt; see the notes after the results.", "values": {"filled_shells": {"Ta 5d": {"electrons_per_atom": 3.7, "centre_eV": -3.81, "lower_mark_eV": -6.3, "upper_mark_eV": -1.8}, "Ru 4d": {"electrons_per_atom": 7.4, "centre_eV": -3.12, "lower_mark_eV": -5.5, "upper_mark_eV": -1.3}, "Os 5d": {"electrons_per_atom": 7.1, "centre_eV": -3.25, "lower_mark_eV": -5.5, "upper_mark_eV": -1.4}, "Al 3p": {"electrons_per_atom": 2.3, "centre_eV": -4.25, "lower_mark_eV": -6.9, "upper_mark_eV": -1.5}}, "states_at_the_fermi_level_per_eV_per_atom": 0.018, "mean_states_per_eV_per_atom_in_ranges_from_the_fermi_level": {"−1.5 to 0 eV": 0.42, "−0.3 to 0 eV": 0.025, "0 to 0.3 eV": 0.018, "0 to 1.5 eV": 0.49}, "shares_at_the_fermi_level_percent": {"Ta 5d": 54, "Ru 4d": 20, "Os 5d": 17, "Al 3p": 2, "the rest": 7}, "states_at_the_fermi_level_per_eV_per_atom_of_its_element": {"Ta 5d": 0.038, "Ru 4d": 0.014, "Os 5d": 0.012, "Al 3p": 0.001}}, "structure": {"cell": {"a": 6.169}, "sites": [["Ta", "4a", 0, 0, 0], ["Ru", "4c", 0.25, 0.25, 0.25], ["Os", "4d", 0.75, 0.75, 0.75], ["Al", "4b", 0.5, 0.5, 0.5]], "relaxed_in": "r²SCAN", "starting_structure": "a calculated one from the Open Quantum Materials Database"}, "ground_state": {"method": "r²SCAN", "program": "our DFT code", "energy_above_hull_meV_per_atom": 0, "magnetic_order": "none"}, "notes_on_the_results": {"notes": ["Within 1.5 eV of the Fermi level the density of states, per eV and atom and averaged over about 0.1 eV, is highest (1.34) at +1.10 eV. Within 1.5 eV of the Fermi level it is lowest (0.011) at +0.05 eV.", "The remaining notes are on the crystal's structure and ground state.", "The ground state's bands, in r²SCAN, touch or overlap only slightly, and that functional can close a real gap."]}, "run_times": {"this_property": ["Our DFT code, r²SCAN single point with density of states (4 atoms, 10×10×10 k-mesh, 18×18×18 k-mesh for the density of states): 16 s on 4 vCPUs (Intel Xeon)."]}}